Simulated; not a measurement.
{"formula": "CsCaErBr6", "space_group": "P312", "property": "band gap", "method": {"name": "HSE06, without phonons or spin–orbit coupling", "program": "our DFT code"}, "notes": ["Real 4f levels can lie within the gap, and absorb light below it.", "The remaining notes are on the crystal's structure and ground state.", "Er is calculated as trivalent, with its 4f electrons held in the core, so their moment and levels are left out. Its PAW file is pslibrary's, regenerated with an added f projector that was set by agreement with VASP."], "values": {"band_gap_eV": 6.04, "gap_type": "indirect, but nearly direct", "valence_top_at": "L", "conduction_bottom_at": "H", "least_direct_gap_eV": 6.06, "least_direct_gap_at": "M"}, "structure": {"cell": {"a": 7.345, "c": 7.737}, "sites": [["Cs", "1a", 0, 0, 0], ["Ca", "1d", "1/3", "2/3", 0.5], ["Er", "1f", "2/3", "1/3", 0.5], ["Br", "6l", 0.3822, 0.0115, 0.7104]], "relaxed_in": "r²SCAN+rVV10", "starting_structure": "a calculated one from the Alexandria database"}, "ground_state": {"method": "r²SCAN+rVV10", "program": "our DFT code", "energy_above_hull_meV_per_atom": 30, "band_gap_eV": 5.28, "magnetic_order_without_4f_moments": "none"}, "notes_on_the_results": {"notes": ["At their nearest, the two edges' k-points lie 0.29 Å⁻¹ apart."], "on_the_method": {"known_error": "In our tests on 19 halides to which it gave over 6 eV, HSE06 was 2 eV narrower than the measured gap on average."}}, "run_times": {"this_property": ["Our DFT code, HSE06 single point with band energies (9 atoms, 3×3×3 k-mesh, bands at 6 k-points): 65 s on 16 vCPUs (Intel Xeon)."]}}